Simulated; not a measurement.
{"formula": "Na4LiNp3N8", "space_group": "R-3m", "property": "refractive index and optical absorption", "method": {"name": "r²SCAN by independent particles, moved to HSE06's gap, without excitons, local fields, phonons or spin–orbit coupling", "program": "dft", "known_error": "We have no test on magnets, and in our tests on 54 other crystals with direct gaps over 1.2 eV, it missed the refractive index measured below the gap by 3% on average."}, "notes": ["Spin–orbit coupling, which is left out, splits a partly filled f shell, and may change the gap and this spectrum markedly.", "The onsets share the error of HSE06's gap. We have no test on such magnets, and in our tests on four magnetic dioxides of actinides HSE06 missed the measured gap by 0.3 eV on average.", "The remaining notes are on the crystal's structure and ground state.", "A partly filled 5f shell has several states in r²SCAN, and a calculation can end in one that is up to 0.1 eV per atom above the lowest, with another gap and another ranking of the magnetic orders.", "The ground state's moments on neptunium are the spins alone, without the orbital moments that spin–orbit coupling brings. The real moments on neptunium, and their order, may be quite different, or they may vanish.", "r²SCAN puts the filled 5f levels of neptunium too high and the empty ones too low, so the real gap may be much wider than r²SCAN's.", "With spin–orbit coupling a gap in r²SCAN is usually too narrow, so it needn't be nearer the real one than the gap without.", "r²SCAN can choose the wrong magnetic order, or give one to a crystal that really has none."], "caution": "Some of these results are doubtful; see the notes after them.", "values": {"refractive_index_at_long_wavelengths": 2.69, "electronic_permittivity": 7.23, "refractive_index_at_589_nm": 3.22, "refractive_index_at_589_nm_by_polarisation": {"across c": 3.54, "along c": 2.47}, "birefringence_at_long_wavelengths": 0.734, "birefringence_at_589_nm": 1.209, "abbe_number": null, "onset_of_direct_absorption_at_1_per_μm_eV": 2.03, "onset_above_band_gap_eV": 0.17, "onset_of_direct_absorption_at_10_per_μm_eV": 2.41, "direct_absorption_at_589_nm_per_μm": 4.6, "efficiency_of_an_ideal_solar_cell_0.5_μm_thick_by_direct_absorption_percent": 21.0}, "structure": {"cell": {"a": 6.803, "c": 16.595}, "sites": [["Na", "3a", 0, 0, 0], ["Na", "9e", 0.5, 0, 0], ["Li", "3b", 0, 0, 0.5], ["Np", "9d", 0.5, 0, 0.5], ["N", "6c", 0, 0, 0.2323], ["N", "18h", 0.1475, 0.8525, 0.1057]], "relaxed_in": "r²SCAN", "starting_structure": "a calculated one from the Alexandria database"}, "ground_state": {"method": "r²SCAN", "program": "dft", "energy_above_hull_meV_per_atom": 58, "magnetic_order": "antiferromagnetic"}, "notes_on_the_results": {"notes": ["Every transition is moved up by 0.93 eV, which makes the least direct gap 1.86 eV, as in HSE06. That is also its band gap. The calculated cell, of 32 atoms, is nearly 8 copies of a smaller one, whose bands it folds together, so the least direct gap here may be an indirect gap of that smaller cell.", "The transition across r²SCAN's least direct gap is forbidden or nearly so: its Kane energy 2|p|²/m is under 0.01 eV. The first transition at that point whose mean Kane energy is 1 eV or more lies 2.08 eV higher.", "Some polarisation reaches 1 per μm at 2.01 eV, and at 2.20 eV all of them do, a spread of 0.19 eV. By axis, it is first reached at 2.02 eV across c and 2.11 eV along c.", "Up to 9 eV, the mean ε₂, smoothed by 0.1 eV, has peaks of 7.4 at 3.9 eV, 7.8 at 5.4 eV and 5.1 at 8.7 eV.", "Light of 589 nm lies above the direct gap, so the index there is the real part of a complex one, which we haven't tested and which can change fast with the wavelength. The mean index rises by 0.2950 from 656 to 486 nm, for an Abbe number of 7.5, which doesn't count, since the crystal absorbs at or near those wavelengths.", "Sunlight (AM1.5G) offers 18.0 mA/cm² above the band gap of 1.86 eV, of which a film 500 nm thick on a mirror, with no reflection at its front, absorbs 14.7. With only the radiative loss of a perfect absorber with that gap, a film's efficiency would be 21.0%. That is as uncertain as the absorption near the edge.", "The shift exceeds the gap that it corrects, so the strength of the absorption near the edge is uncertain. Where that absorption is strong, the index is uncertain too, even at long wavelengths. In a magnet one shift for all transitions is crude, and those within an ion's own shell, which colour many such crystals, are missing. Its magnetic order, with its orbitals, has less symmetry than the given structure, and so adds to any difference between polarisations. Domains, or warmth, would average that part out. With Np, spin–orbit coupling could lower the edge by anything from almost nothing to about 1.2 eV, and no value from this spectrum is corrected for that. If p, d or f levels of Np form a band edge, spin–orbit coupling mixes them, which can brighten a weak or forbidden transition, though not one that parity forbids, and can shrink the spread between polarisations. r²SCAN misplaces the f levels of Np, so the transitions from or to them are unreliable.", "The order of its spins splits polarisations that the given structure makes alike, so the spread of the onsets is unsure, and the birefringence may owe something to that order.", "The remaining notes are on the crystal's structure and ground state.", "In its magnetic order, a distortion strains the crystal by up to 2.6% and shifts atoms by up to 0.10 Å, which is averaged out in the structure that is given."]}, "run_times": {"this_property": ["HSE06 single point with band energies, 2 runs (32 atoms, 18 k-points, bands at 4 k-points, spin-polarised): 11 to 17 min each on 16 vCPUs (Intel Xeon).", "PBEsol+U single point, 2 runs (32 atoms, 9 k-points, spin-polarised): 38 to 59 s each on 4 vCPUs (Intel Xeon).", "PBEsol+U search for the lowest filling of the orbitals (32 atoms, 9 k-points, spin-polarised, light settings): 3.7 min on 4 vCPUs (Intel Xeon).", "r²SCAN single point with independent-particle optics, 2 runs (32 atoms, 108 k-points, spin-polarised): 80 s (1 k-point for the optics, 113 empty bands) and 92 min (167 empty bands, k·p interpolation between the k-points) on 16 vCPUs (Intel Xeon).", "Together these used 33 vCPU-hours."]}}